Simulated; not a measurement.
{"formula": "Sr5Nb4O15", "space_group": "P-3c1", "property": "barrier to an ion's migration", "of": {"ion": "Sr", "charge": 2, "mechanism": "vacancy", "path": "the easiest that leads in all three directions"}, "method": {"name": "r²SCAN in a supercell, on paths from nudged elastic bands in the learned potential PET-MAD", "program": "The DFT code, with UPET 0.3.1 and ASE 3.30 for the paths", "known_error": "For doubly charged ions in crystals without moments we have compared only four barriers with measurements, which plain r²SCAN missed by 0.1 to 0.3 eV, three of them too low; the highest of those barriers is about 2.7 eV."}, "notes": ["The barrier is the least energy, above the lowest form of one isolated vacancy, at which the hops that were found join into one network in three directions. The energy to make the vacancy, its binding to other defects, and zero-point motion are left out.", "The supercell has 144 atoms and repeats every 9.8 Å, with the crystal's lattice held. The vacancy is made by removing Sr²⁺, against a uniform background charge, so no polaron goes with it.", "The potential's own figures and the size corrections come from structures that the learned potential PET-MAD relaxed and DFT didn't. The potential was trained on r²SCAN, and has no notion of charge.", "Each energy has its own size correction, for the strain between the defect and its periodic copies, which the potential finds in a cell of 288 atoms. The nearest copies lie hardly farther off in the larger cell, so it shows only part of the strain.", "An element's sites are numbered in the order in which the structure lists them.", "The search follows a limited number of forms and hops, and can miss a lower path.", "Fixed settings of the search for hops, unless a run says otherwise: BFGS relaxes the defect's forms to 0.015 eV/Å or for 150 steps, whichever comes first. Each hop is first relaxed halfway along, in up to 5 of the roomiest ways past the atoms in between. Only hops that may bear on a barrier, and a few more, get a band, by one of those ways. Another way gets one only if its middle lies below that band's top, so a lower way can be missed. A band starts with 5 to 9 images between its ends, and has springs of 1 eV/Å² and the improved tangent. FIRE moves it to 0.3 eV/Å or for 25 steps, and then, with its top image climbing and looser limits for the others, to 0.04 eV/Å or for 80 steps. A band that passes a resting place is split there. A top image that hasn't settled is then moved on its own, by BFGS. A hop is given up if its ends relax to other places, if over 0.12 eV/Å is left on its top image, or if an atom jumps over 2.2 Å between images. In a larger cell BFGS relaxes each form and saddle to 0.01 eV/Å or for 110 steps, with a saddle kept from moving along its unstable mode, or along its band if none is found. It counts as lost there if its fastest atom's distance to one of its 4 nearest neighbours changes by over 0.3 Å. Any band still running 120 minutes into the search is stopped, and so is any relaxation at 180 minutes.", "Fixed settings of the denser bands in PET-MAD: up to 12 hops that still have no saddle, and may decide the easiest path or the barrier that was asked for, get such bands from two starts, and keep the lower. Those have 7 to 35 images between their ends, whatever number the run has set, and springs of 5 eV/Å². FIRE moves them whole for up to 250 steps, and only then do their top images climb, by BFGS. They are given up 220 minutes into the search, and in this potential the search's other two limits on time are 180 minutes longer than usual.", "Fixed settings of DFT's correction of a hop: it takes up to 10 quasi-Newton steps, which start from the potential's force constants and move no atom over 0.2 Å. They end once the next is predicted to change the energy by under 0.02 eV, or 0.06 after the last that is allowed, and that change is added. A saddle whose first forces reach 0.15 eV/Å (rms) is also tested by a step off it, if any step is left.", "The remaining notes are on the crystal's structure and ground state.", "In a wide-gap oxide of Ti, V, Nb, Ta, Mo or W, the gap in r²SCAN is typically 0 to 15% below the measured edge of absorption, by our tests."], "caution": "Some of these results are doubtful; see the notes after them.", "values": {"barrier_in_all_three_directions_eV": 4.08, "hops_calculated_in_DFT": [{"between": "Sr1 and Sr3", "length_Å": 4.11, "saddle_above_the_lowest_form_eV": 4.08}], "neighbours_of_the_moving_ion": {"at_the_limiting_saddle": "4 O at 2.31 to 2.38 Å, 2 more O at 2.94 to 2.98 Å and 4 Nb at 3.03 to 3.26 Å", "nearest_other_atom_there": "O at 3.19 Å", "nearest_O_there_had_they_not_moved": "1.54 to 2.40 Å", "nearest_O_when_it_is_on_its_lattice_site": "9 at 2.59 to 2.99 Å"}, "size_correction_in_the_barrier_eV": 0.0, "by_the_learned_potential_alone": {"barrier_in_all_three_directions_eV": 4.07, "energies_along_the_limiting_hop_without_size_correction_eV": [0.44, 0.68, 1.68, 3.14, 4.07, 3.05, 1.66, 0.73, 0.52], "limiting_hop_bows_by_Å": 0.3}}, "structure": {"cell": {"a": 5.671, "c": 22.955}, "sites": [["Sr", "2a", 0, 0, 0.25], ["Sr", "4d", "1/3", "2/3", 0.0297], ["Sr", "4d", "1/3", "2/3", 0.3584], ["Nb", "4c", 0, 0, 0.0906], ["Nb", "4d", "1/3", "2/3", 0.1972], ["O", "6f", 0.4571, 0, 0.25], ["O", "12g", 0.1025, 0.3322, 0.4444], ["O", "12g", 0.12, 0.3321, 0.6539]], "relaxed_in": "r²SCAN", "starting_structure": "a measured one from the Crystallography Open Database"}, "ground_state": {"method": "r²SCAN", "program": "dft", "energy_above_hull_meV_per_atom": 0, "magnetic_order": "none"}, "notes_on_the_results": {"notes": ["As the potential relaxes it, without DFT, the vacancy is lowest at Sr2. It is 0.50 eV higher at Sr1 and 0.58 eV higher at Sr3.", "For the vacancy, DFT's energy is that of a structure which the potential relaxed and DFT didn't, since DFT's forces on it were already small. The path also needs 2 other kinds of hop, with lower saddles, which this calculation left to the potential.", "On the potential's vacancy and saddle, r²SCAN found forces of 0.07 eV/Å (rms). Relaxing the saddle in r²SCAN moved atoms by up to 0.06 Å. That took 1 step for the saddle.", "Of 8 candidate hops, the potential has a finished band for 4. The search dropped 4 of the 8 beforehand, for lying over about 5 eV halfway or for sliding to another resting place. With no correction for the cell's size, it has the limiting hop's top at 4.07 eV. The lowest hops that this calculation left to the potential are one from Sr2 to Sr2, of 3.55 Å, with its top at 0.76 eV; one from Sr2 to Sr3, of 4.16 Å, at 3.02 eV; one from Sr2 to Sr3, of 3.93 Å along c, at 3.29 eV.", "The easiest path, which crosses the crystal in the ab plane, takes 0.64 eV, by a calculation that rests partly on structures which only the potential relaxed.", "The potential's own barrier is rough, as any over 3 eV is, since a potential learns few cells that are so squeezed.", "In the supercell the potential has 0.76 eV for the saddle that limits its own easiest path, and on the same structures, with no atom moved, a second potential, PET-OMat, has 0.92 eV."]}, "run_times": {"this_property": ["The learned potential PET-MAD, relaxations and nudged elastic bands for a vacancy's hops, then single points of the smaller cell in PET-OMat (143 atoms, at least 4 paths, minima and saddles relaxed again with 287 atoms): 16 min on 16 vCPUs (AMD EPYC).", "The learned potential PET-MAD, finite-difference Hessian to precondition DFT's steps, 2 runs (143 atoms): 3.2 to 4.1 min each on 4 vCPUs.", "r²SCAN single point, 3 runs (143 atoms, 1 k-point, charged cell): 21 s each on 16 vCPUs (AMD EPYC), summing to 63 s.", "Together these used 5.0 vCPU-hours."]}}